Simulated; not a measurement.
{"formula": "SnSe2", "space_group": "P-3m1", "property": "surface energy and band edges", "of": {"face": "(1 0 -1 3)", "termination": "Se, with Se at 1.76 Å, Sn at 1.92 Å and Se at 3.52 Å beneath it as cut"}, "method": {"name": "r²SCAN+rVV10 on a slab, with HSE06 for the band edges that are marked so", "program": "dft", "known_error": "In our tests on ten faces, ionisation energies were on average 0.4 eV off in HSE06 and 0.8 in r²SCAN, and up to 1.1 and 1.7 too low (MgO), and seven faces' affinities 0.3 and 0.4 eV off on average, and up to 0.9 and 1.2; the surface energy is untested."}, "notes": ["Layers, chains or molecules can stay where the learned potential left them, with forces under the limit, so the outer atoms' moves are unsure.", "The cut isn't flat, but goes round some atoms.", "The cut breaks 4.5 Sn–Se (2.71 Å) bonds per nm², for the two new faces together.", "The slab is bare and stoichiometric. A learned potential (PET-OMat) chose its cut and starting positions, from which r²SCAN+rVV10 relaxed it, with its middle held. A reconstruction may have been missed.", "The values leave out spin–orbit coupling."], "caution": "The crystal's structure or ground state is in some doubt; see the notes after the results.", "structure": {"cell": {"a": 3.825, "c": 6.233}, "sites": [["Sn", "1a", 0, 0, 0], ["Se", "2d", "1/3", "2/3", 0.2529]], "relaxed_in": "r²SCAN+rVV10", "starting_structure": "a measured one from the Crystallography Open Database", "slab": {"atoms": 36, "thickness_A": 21.1, "surface_cell": {"a": 3.83, "b": 11.89, "gamma": 80.7}}}, "values": {"surface_energy_J_per_m2": 0.35, "ionisation_energy_eV": 6.52, "electron_affinity_eV": 5.62, "ionisation_energy_hse06_eV": 6.79, "electron_affinity_hse06_eV": 5.49, "gap_at_face_eV": 0.9, "tensile_surface_stress_averaged_over_directions_N_per_m": 0.4, "outer_atoms_move_out_from_slab_middle_A": {"Se": -0.44}}, "measured": ["Measured on SnSe2 (P-3m1): electron affinity 5.18 eV (n-type)."], "ground_state": {"method": "r²SCAN+rVV10", "program": "dft", "energy_above_hull_meV_per_atom": 0, "magnetic_order": "none"}, "notes_on_the_results": {"notes": ["The remaining notes are on the crystal's structure and ground state.", "At its size, the gap in r²SCAN+rVV10 is typically 20 to 40% too narrow, by our tests, and can be under half the real one."]}, "run_times": {"this_property": ["The learned potential PET-OMat, screening and relaxations of candidate slabs, 3 runs (at most 128 atoms): from 28 s (1 face) to 54 s (12 faces) on 16 vCPUs (AMD EPYC), summing to 2.2 min.", "r²SCAN+rVV10 relaxation in a fixed cell, 2 runs (36 k-points, cell with vacuum): 11 s (9 atoms, 2 steps) and 17 s (6 atoms, 3 steps) on 4 vCPUs.", "r²SCAN+rVV10 relaxation in a fixed cell, 4 runs (12 k-points, cell with vacuum): from 3.2 min (27 atoms, 5 steps) to 5.5 min (27 atoms, 8 steps) on 16 vCPUs (AMD EPYC), summing to 17 min.", "r²SCAN+rVV10 single point, 6 runs: from 9 s (3 atoms, 480 k-points) to 20 s (9 atoms, 64 k-points, cell with vacuum) on 4 vCPUs, summing to 71 s.", "r²SCAN+rVV10 single point, 6 runs (cell with vacuum): from 30 s (27 atoms, 10 k-points) to 89 s (36 atoms, 24 k-points) on 16 vCPUs (AMD EPYC), summing to 5.9 min.", "r²SCAN+rVV10 single point with band energies, 3 runs: from 5 s (3 atoms, 240 k-points, bands at 1 k-point) to 11 s (9 atoms, 64 k-points, bands at 16 k-points, cell with vacuum) on 4 vCPUs (AMD EPYC), summing to 22 s.", "r²SCAN+rVV10 single point with band energies, 2 runs (36 atoms, 24 k-points, bands at 26 k-points, cell with vacuum): 2.8 to 3.3 min each on 16 vCPUs (AMD EPYC).", "HSE06 single point with band energies (3 atoms, 240 k-points, bands at 5 k-points): 44 s on 16 vCPUs (Intel Xeon).", "HSE06 single point, 3 runs (cell with vacuum): from 16 s (6 atoms, 25 k-points) to 31 min (27 atoms, 10 k-points) on 16 vCPUs (AMD EPYC), summing to 61 min.", "Together these used 25 vCPU-hours.", "These runs were for 3 cuts of its faces together."]}}